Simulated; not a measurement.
{"fragment": "SiH2I2", "formula": "SiH2I2", "covered_by": "F*, 18 in the cell, or 14.5 a nm²", "face": "tetragonal WSi₂(112)", "about": "Part of a network of reactions for the thermal atomic layer deposition of WSi2 on itself. The slab was cut from the crystal at rev-vdW-DF2's lattice (a = 3.226, c = 7.858 Å), and is 8.4 Å thick, with its lowest 57% of atoms held and Si outermost. In rev-vdW-DF2 it had the lowest surface energy of 19 endings of 9 low-index faces that aren't polar, each in its smallest cell, at chemical potentials midway between those of the film's equilibria with its two neighbouring solids. In rev-vdW-DF2's tests of this slab with Cl, CO and an adatom, a finer k-mesh than the energies' moved an energy of adsorption by up to 0.005 eV (0.3%), a wider cell (where the site was the same) by 0.04 eV (2.4%), and more held layers by 0.09 eV (5.5%), where the percentages are of those energies' mean size. Its outer atoms shift off their symmetric places, in patterns that lie within 0.02 eV a cell of one another. The film is taken to be this form of the crystal, though it may grow in another, or be amorphous.", "method": "Plane-wave PAW DFT in our DFT code. rev-vdW-DF2 made the structures and vibrations, from starts that learned potentials proposed, and r²SCAN+rVV10, optB88-vdW and RPBE are single points on those structures. optB88-vdW is close kin to rev-vdW-DF2, so their agreement shows little. RPBE has no dispersion, so it binds large fragments too weakly, to the slab and to each other. A star marks what is adsorbed. Energies are electronic, with no zero-point energy unless they say so. PET-MAD ran with D3 dispersion. The slab is W24Si60, with its lowest 48 atoms held, in a cell of 1.24 nm² by 27.5 Å, with a dipole correction. Its k-mesh is 2×2 shifted for structures and 3×3 for energies, which are extrapolated from a Gaussian smearing of 0.2 eV. Each energy had a search for lower electronic states. rev-vdW-DF2's also tested for a magnet, and the other methods have spin only where it found one. In a bond or a structure the slab's atoms are marked (s) and the layer's (l), and z is from the slab's highest atom under the layer alone. Atoms count as bonded within 1.22 times the sum of their covalent radii plus 0.1 Å, and hollows of different stacking aren't told apart. Wavenumbers are with the slab held still, so by the reduced mass the stretch of a bond to one of its atoms is too low, by up to about half where that atom is much the lighter. The layer is held still too, so the stretch of a heavy atom's bond to one of its light atoms can be several times too low. The layer's copies are spectators, and whatever the equation names is added to them. Every structure has that same count, which stay whole on the slab but are arranged anew, and its energy is taken against the layer alone, as its own search arranged it, which needn't be the lowest way. What is added can squeeze the spectators into the rest of a small cell, which can cost more than on a wide face at this coverage. Only a metal atom that is added, bare or in a complex, may bond to spectators, and not if one of its ligands is their like. Any other bond to one counts as another species, and so as another step. Whether such a layer would form, or last at a process's temperature, isn't tested here.", "the_layer_alone_in_rev-vdW-DF2": {"copies_by_their_bonds": {"F to 1 Si": 12, "F to 1 Si and 1 W": 4, "F to 2 Si": 2}, "it_rebuilds_the_face": "It moves atoms of the slab by up to about 1.5 Å."}, "known_errors": ["Against 9 binding energies of H, O and small molecules on Ru, Rh and Ir, derived from measurements, the mean absolute error was 0.33 eV (29% of the mean size) in rev-vdW-DF2, 0.49 (43%) in r²SCAN+rVV10, 0.33 (29%) in optB88-vdW and 0.29 (25%) in RPBE. In rev-vdW-DF2, all of them were too strong. RPBE's error is mostly that of NH₃ and two alkanes, which it binds too weakly or not at all. In rev-vdW-DF2, 7 differences between them of over 0.2 eV (0.61 on average) were 25% off, and 100% had the right sign. So rev-vdW-DF2 missed our pass mark (0.2 eV and 25%, with differences under 50% off and 85% right in sign). Trends between faces are barely tested. No measured case had a halogen, a precursor or a large ligand, or was on Mo or a compound.", "That check is of clean faces. Among spectators only two values were checked, water's binding among O on Ru and CO's barrier to burning among O on Rh (with 0.44 of a layer, against the measured 0.5), and the mean absolute error was 0.18 eV (20% of the mean size) in rev-vdW-DF2, 0.33 (37%) in r²SCAN+rVV10, 0.18 (21%) in optB88-vdW and 0.27 (30%) in RPBE. These are too few for a pass.", "A lower arrangement may exist. A fragment that is no step's reactant has seldom had such a start.", "Of 161 random states and tops on covered faces, a search twice as long from another seed found one lower by over 0.1 eV for 29 (18%), by 1.12 eV at most, and only a higher one for 25. It found one for 1 of the 2 that had none.", "In 14 random cases with no spin in the narrower cells, VASP's r²SCAN+rVV10 gave the saddles' heights over their two ends within 0.008 eV of this program's on average (1.0% of their mean size), and 0.04 eV at worst."], "search": "The learned potential PET-MAD relaxed 112 starts, and then 128 changes to the lowest. The starts brought the free molecule down onto the layer or into a hole in it, or took its poses from the clean face, so a lower form may lie behind a barrier. Some were set aside, as one of the slab's atoms left its site (14 starts). Another learned potential relaxed the lowest again. DFT relaxed 5 of the proposed structures.", "reaction": "SiH2I2(g) → SiH2I2*", "its_energy_eV": {"covered": {"rev-vdW-DF2": -0.49, "r²SCAN+rVV10": -0.54, "optB88-vdW": -0.68, "RPBE": 0.28, "range": "0.96 eV, 193% of their mean size (0.19 eV without RPBE)", "signs": "differ, but only by RPBE's"}, "clean": {"rev-vdW-DF2": -0.63, "r²SCAN+rVV10": -0.66, "optB88-vdW": -0.7, "RPBE": 0.18}}, "rise_from_the_clean_face_eV": {"rev-vdW-DF2": 0.14, "r²SCAN+rVV10": 0.12, "optB88-vdW": 0.02, "RPBE": 0.1, "range": "0.12 eV, of values near zero (0.12 eV without RPBE)", "signs": "too near zero to tell"}, "in_rev-vdW-DF2": {"bonded": "no bond to the slab", "bonded_on_the_clean_face": "no bond to the slab", "bonds_to_the_slab_Å": "none, and the nearest contact is 2.64 Å", "own_bonds_Å": {"I1–Si2": 2.44, "Si2–H3": 1.48, "Si2–H4": 1.5, "Si2–I5": 2.44}, "bader_charge_e": 0.1, "bader_charges_e": {"I1": -0.48, "Si2": 2.27, "H3": -0.6, "H4": -0.63, "I5": -0.47}, "work_function_eV": {"the_layer_alone": 6.68, "with_it": 6.51}, "wavenumbers_cm-1": "13 25 27 29 30 83 100 318 386 526 659 764 886 2031 2204", "to_the_nearest_spectators_Å": ["Si2–F(l) 3.35", "Si2–F(l) 3.36", "Si2–F(l) 3.46"], "structure_Å": "I1 0.00 0.00 3.35; Si2 2.22 -0.53 2.50; H3 3.17 0.53 2.89; H4 2.11 -0.63 1.00; I5 3.06 -2.69 3.29; F(l) 1.70 2.21 0.65; F(l) 5.00 -0.97 0.67; F(l) 4.36 1.40 0.58"}, "notes_on_the_results": {"doubts": ["SiH2I2*, with the layer, moves an atom of the slab by about 1.45 Å, so it doesn't simply lie on the face as that was cut."]}, "run_times": ["a search for a fragment's layers with the learned potential PET-MAD (113 atoms): 4,293 s on 16 vCPUs (AMD EPYC).", "anneals by molecular dynamics, and relaxations with a learned potential, and not DFT (102 atoms): 101 s on one shared H100.", "relaxations with a learned potential, and not DFT, 2 runs (102 to 107 atoms): 1 to 2 s each on one shared H100.", "rev-vdW-DF2 relaxation of a slab in our DFT code, 10 runs (102 to 107 atoms): 96 to 445 s each on 16 vCPUs (AMD EPYC, Intel Xeon).", "rev-vdW-DF2 single point on a slab in our DFT code, with a search for lower electronic states, 6 runs (102 to 107 atoms): 19 to 429 s each on 16 vCPUs (AMD EPYC).", "a search for a fragment's poses with the learned potential PET-MAD (89 atoms): 413 s on 16 vCPUs (AMD EPYC).", "a search for a fragment's poses among spectators with the learned potential PET-MAD (107 atoms): 1,628 s on 16 vCPUs (Intel Xeon).", "r²SCAN+rVV10 single point on a slab in our DFT code, with a search for lower electronic states, 3 runs (102 to 107 atoms): 134 to 441 s each on 16 vCPUs (AMD EPYC, Intel Xeon).", "optB88-vdW single point on a slab in our DFT code, with a search for lower electronic states, 3 runs (102 to 107 atoms): 49 to 130 s each on 16 vCPUs (Intel Xeon).", "RPBE single point on a slab in our DFT code, with a search for lower electronic states, 3 runs (102 to 107 atoms): 35 to 77 s each on 16 vCPUs (AMD EPYC, Intel Xeon).", "rev-vdW-DF2 force constants of an adsorbate by finite differences in our DFT code (107 atoms): 520 s on 16 vCPUs (Intel Xeon)."]}